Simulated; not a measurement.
{"what": "The least recoil energy that knocks HfF₅ off a surface, as in sputtering and in the ion step of plasma atomic layer etching", "surface": "a rearranged form of amorphous HfO₂ with F, then modified (added HF: 8 in the cell, or 6.7 per nm²)", "kick": "It's given to the group HfF₅, led by its Hf, with ligands that it shared with its neighbours, along the outward normal. All its atoms get the same velocity, whereas a real collision usually hits one. Of a recoil of the Hf alone, only 65% would be the motion of the group as a whole, so its threshold could be quite different.", "series": "Other records change the material, its ending, the modifier, its coverage, the kicked atoms or the angle.", "method": "Born–Oppenheimer molecular dynamics in plane-wave PAW DFT, with r²SCAN in VASP, a cutoff of 400 eV and no dipole correction. It has Γ alone, Gaussian smearing of 0.08 eV, whose free energy it follows, and the PAW files F, H, Hf_pv and O.", "search": "The kicked atoms are given one common velocity, and the rest start still, at 0 K. Velocity Verlet moves them on VASP's forces, with no thermostat and a time step that keeps each move under about 0.1 Å. As bonds stretch, the electrons are solved again from spin-polarised starts, and a lower state is taken. A trial near the threshold then goes back to about where that state became the lower. The energy that it still gains is added to the outward motion of the kicked atoms and their ligands. A trial ends once the leading atom has turned back, or has come clear, with whatever it carries, by 2.5 Å more than the covalent radii's sum and at least 4 Å, or by 0.8 Å less once it's over the whole slab and pulled by under 0.2 eV/Å. One that does neither in 1.6 ps or 700 steps, or that nears the slab's next image, counts as not leaving. One that is clear counts as leaving if it has energy to spare. That is its kinetic energy along the normal, less the binding that remains and the numerical drift of the total energy, of which a hot molecule, or one with atoms that weren't kicked, is charged only its rise's share. The binding comes from the slab and the fragment calculated apart, each neutral and as it stands. Kicks are tried until one that takes it off and one that doesn't lie within 6%. That assumes that a stronger kick never does less, which can fail where the atom runs into others or can take them with it. Where that seemed likely, a weaker kick was tried too.", "limits": "This is one site and one direction, and counts only the first flight. What leaves is taken to be neutral, and the electrons stay in their lowest state that was found. Their total spin is free to change, which a real flight may be too quick for, and would then cost more. There are no vibrations, which would spread the threshold, and no spin–orbit coupling, which would lower it for a heavy open-shell atom. It isn't the ion energy at which sputtering begins, since an ion passes on only part of its energy, and that has to be turned outwards.", "check_against_measurements": "Three thresholds in r²SCAN were checked against electron-beam damage. A threshold's largest part is the energy to free an atom, which was checked by 24 elements' cohesive energies, without zero-point or spin–orbit terms. In r²SCAN those are a mean of 0.36 eV (6%) off, and the differences between elements 0.51 eV (25%), of which 94% have the right sign. The three thresholds meet the marks that were set beforehand, and those differences miss theirs, of 20%. Neither check has a surface of this sort, so it's unchecked.", "slab": "Hf₂₈F₁₆H₁₄O₅₅, over 119 Å². The slab was cut from a glass that the learned potential PET-MAD-S 1.6 quenched from the melt, and that r²SCAN+rVV10 relaxed to zero stress. Its lower part is held, and carries three split water molecules. That potential placed the water, and annealed the slab, and r²SCAN+rVV10 then chose among several forms. The top's F atoms took the places of the hydroxyls from four split water molecules. This is one patch of 1.2 nm² of one glass, whose sites differ from each other and from other patches'. All that, and any count in its name, describes the surface as it was first made. A further search with nothing added, on learned potentials and then in DFT, found a rearranged form, which is the start here. Its energy against the first, in eV a cell, is -0.29 in r²SCAN+rVV10, -0.28 in RPBE and -0.23 in rev-vdW-DF2. Back bonds broken: 5 Hf–F and 4 Hf–O. New ones: 3 Hf–O and 4 Hf–F. A real surface needn't have this form. The modified layer is the lowest, in r²SCAN+rVV10 in our DFT code, of those that learned potentials proposed after 10,737 trial structures. A plasma leaves a layer that is less ordered, and often thicker. Its lattice is r²SCAN+rVV10's, from our DFT code. Its free atoms were relaxed in r²SCAN in VASP, to a largest force of 0.02 eV/Å.", "threshold_in_r²SCAN": {"eV": 7.04, "between_eV": [6.948, 7.33], "found": "where the spare energy vanishes, by interpolation", "the_Hf_leaves_just_above_it_as": "HfF₄"}, "the_kicked_atoms": {"about": "In r²SCAN, before the kick. Bonds are judged by distance, up to 1.25 times the covalent radii's sum, but none is counted between a compound's cations, and only one for an H on a non-metal. Bader's charges scatter by about 0.1 e between like atoms.", "kicked_mass_Da": 273.5, "depth_of_the_Hf_under_the_highest_atom_Å": 1.62, "bonds_to_the_rest_Å": {"Hf–F": [2.06, 2.16], "F–Hf": [2.09, 2.13, 2.14]}, "bonds_within_the_group_Å": {"Hf–F": [1.89, 1.98, 2.08, 2.12, 2.14]}, "Bader_charges_e": {"the_kicked_Hf": 2.78, "the_whole_group": -0.82, "mean_of_the_atoms_that_hold_it": {"F": -0.75, "Hf": 2.69}}, "the_slab's_gap_on_these_k_points_eV": 4.53}, "frozen_removal_energy": {"about": "The energy to take the kicked atoms far away with every atom frozen, theirs and the slab's, as single points on the r²SCAN structure. The slab and the free atoms are each neutral, and each the lowest that a few starting spins led to. The other methods start from r²SCAN's electronic states, and only rVV10 has long-range dispersion. Nothing relaxes, so it's more than a desorption energy.", "eV": {"r²SCAN": 12.71, "r²SCAN+rVV10": 13.19, "PBEsol": 11.95, "RPBE": 9.93, "HSE06": 12.62}, "the_methods": "agree that it costs energy", "spread_eV": 3.25, "spread_%_of_r²SCAN's": 25.6, "moments_in_r²SCAN_μB": {"free HfF₅": 1, "the slab that is left": 1.0}}, "trials_in_r²SCAN": [{"kick_eV": 5.917, "outcome": "the Hf turned back", "after_fs": 256, "steps_calculated": 171, "highest_rise_of_the_group's_centre_Å": 1.95, "drift_of_the_total_energy_%_of_the_kick": 4.8}, {"kick_eV": 6.586, "outcome": "the Hf turned back", "kicked_atoms_that_the_Hf_left_behind": ["F"], "after_fs": 463, "steps_calculated": 309, "highest_rise_of_the_group's_centre_Å": 2.35, "drift_of_the_total_energy_%_of_the_kick": 10.6}, {"kick_eV": 6.948, "outcome": "HfF₄ comes clear, but would fall back", "kicked_atoms_that_the_Hf_left_behind": ["F"], "after_fs": 340, "steps_calculated": 227, "highest_rise_of_the_group's_centre_Å": 3.0, "binding_that_remains_eV": 0.2, "spare_eV": -0.06, "drift_of_the_total_energy_%_of_the_kick": 7.6}, {"kick_eV": 7.33, "outcome": "HfF₄ leaves", "kicked_atoms_that_the_Hf_left_behind": ["F"], "after_fs": 333, "steps_calculated": 222, "highest_rise_of_the_group's_centre_Å": 3.25, "binding_that_remains_eV": 0.11, "spare_eV": 0.17, "drift_of_the_total_energy_%_of_the_kick": 7.3}, {"kick_eV": 12.16, "outcome": "HfF₅ comes clear, but would fall back", "after_fs": 285, "steps_calculated": 190, "highest_rise_of_the_group's_centre_Å": 5.93, "kinetic_energy_along_the_normal_eV": 4.52, "binding_that_remains_eV": 4.92, "spare_eV": -0.55, "drift_of_the_total_energy_%_of_the_kick": 3.7}, {"kick_eV": 12.83, "outcome": "HfF₅ leaves", "after_fs": 277, "steps_calculated": 185, "highest_rise_of_the_group's_centre_Å": 6.08, "kinetic_energy_along_the_normal_eV": 5.19, "binding_that_remains_eV": 4.89, "spare_eV": 0.13, "drift_of_the_total_energy_%_of_the_kick": 3.5}, {"kick_eV": 13.54, "outcome": "HfF₅ leaves", "after_fs": 268, "steps_calculated": 179, "highest_rise_of_the_group's_centre_Å": 6.18, "kinetic_energy_along_the_normal_eV": 5.9, "binding_that_remains_eV": 4.97, "spare_eV": 0.75, "drift_of_the_total_energy_%_of_the_kick": 3.4}, {"kick_eV": 18.09, "outcome": "HfF₅ leaves", "after_fs": 157, "steps_calculated": 105, "highest_rise_of_the_group's_centre_Å": 4.67, "kinetic_energy_along_the_normal_eV": 10.81, "binding_that_remains_eV": 5.32, "spare_eV": 5.3, "drift_of_the_total_energy_%_of_the_kick": 2.2}], "the_slowest_flight_that_left": {"about": "In r²SCAN, after the kick of 7.33 eV. The rise, the kinetic energy and the pull are along the normal, for the centre of mass of the kicked atoms with any ligands that hung on them, less any that have broken away. Their moment is that within the PAW spheres, which hold only part of it.", "columns": ["fs", "rise_Å", "kinetic_energy_eV", "the_cell's_potential_energy_eV", "pull_back_eV_per_Å", "moment_μB"], "rows": [[23.8, 0.51, 5.42, 1.49, 4.94, 0.0], [52.3, 1.01, 3.53, 2.84, 2.3, 0.0], [86.8, 1.51, 2.5, 3.34, 2.42, 0.0], [130.3, 2.0, 1.23, 4.02, 2.61, 0.0], [211.3, 2.5, 0.28, 5.11, -0.92, 0.0], [298.3, 3.07, 5.18, -0.09, 0.0]], "hardest_pull_eV_per_Å": 5.1, "at_a_rise_of_Å": 0.45, "as_HfF₄_comes_clear": {"angle_from_the_normal_deg": 27, "kinetic_energy_of_its_sideways_motion_eV": 0.09, "kinetic_energy_of_its_rotation_and_vibration_eV": 0.77, "kinetic_energy_of_the_slab_eV": 2.33, "largest_move_of_an_atom_of_the_slab_Å": 1.4}}, "tests_of_the_method": {"The frozen removal energy in r²SCAN on a shifted 2×2 mesh": {"eV": 12.73, "difference_eV": 0.02, "difference_%": 0.2}}, "structure": {"about": "In Å, with atoms counted from 0.", "cell": [[11.045, 0.0, 0.0], [-0.301, 10.819, 0.0], [0.0, 0.0, 26.9]], "symbols": ["O", "O", "O", "Hf", "Hf", "O", "O", "O", "Hf", "O", "Hf", "Hf", "O", "O", "O", "O", "O", "Hf", "O", "Hf", "Hf", "O", "O", "O", "O", "O", "O", "Hf", "O", "O", "Hf", "O", "Hf", "Hf", "O", "Hf", "O", "O", "O", "Hf", "O", "H", "H", "O", "H", "H", "O", "H", "H", "O", "Hf", "O", "O", "O", "O", "O", "Hf", "Hf", "O", "O", "Hf", "O", "O", "Hf", "O", "O", "O", "O", "Hf", "O", "Hf", "O", "Hf", "O", "O", "O", "O", "Hf", "Hf", "Hf", "Hf", "O", "O", "O", "Hf", "O", "O", "Hf", "O", "F", "F", "F", "F", "F", "F", "F", "H", "F", "F", "F", "H", "H", "F", "F", "F", "F", "H", "F", "H", "F", "H", "H", "H"], "positions": [[4.261, 1.958, 4.916], [9.528, 8.735, 4.066], [10.165, 4.413, 4.75], [1.026, 4.792, 4.981], [-0.088, 9.996, 4.558], [4.146, 7.474, 2.655], [6.901, 8.256, 4.61], [1.971, 3.436, 3.627], [3.057, 7.979, 4.209], [5.046, 4.194, 6.951], [2.333, 1.742, 4.914], [5.618, 2.347, 6.356], [9.872, 0.572, 5.287], [7.57, 2.533, 5.751], [1.544, 9.102, 3.87], [0.983, 5.385, 6.872], [2.018, 6.307, 4.3], [8.725, 8.243, 5.782], [9.403, 6.454, 6.39], [8.717, 4.309, 6.109], [5.617, 9.168, 6.042], [10.53, 9.066, 6.431], [4.279, 2.08, 8.061], [5.564, 0.263, 6.567], [1.72, 0.124, 5.932], [3.958, 7.954, 6.117], [6.887, 7.56, 6.973], [8.797, 1.012, 6.78], [7.66, 9.826, 6.836], [9.74, 2.813, 7.216], [-0.152, 6.857, 7.828], [7.726, 4.499, 7.956], [0.732, 10.249, 7.7], [0.517, 3.438, 7.92], [1.548, 3.061, 6.13], [6.206, 5.764, 7.69], [1.466, 8.172, 7.661], [6.846, 1.814, 8.203], [5.192, 9.052, 8.168], [3.387, 7.977, 8.179], [6.962, 5.309, 5.578], [6.879, 6.044, 4.958], [6.892, 8.544, 3.691], [1.034, 0.885, 3.479], [0.503, 1.544, 3.021], [2.618, 3.776, 3.006], [4.565, 9.685, 4.312], [4.377, 10.627, 4.22], [3.936, 6.808, 2.0], [4.19, 6.137, 8.408], [4.096, 3.921, 8.854], [9.427, 8.095, 8.714], [9.913, 0.18, 8.261], [10.413, 5.117, 8.736], [5.929, 4.472, 9.663], [2.76, 10.165, 8.53], [5.197, 0.3, 8.629], [7.408, 8.785, 8.766], [0.939, 1.466, 8.307], [3.877, 3.026, 10.75], [7.516, 3.15, 9.507], [-0.052, 3.109, 10.147], [0.384, 7.015, 10.257], [5.081, 6.825, 13.296], [6.928, 6.902, 9.347], [0.355, 9.887, 9.751], [4.296, 0.429, 10.418], [6.541, 10.491, 9.652], [10.708, 1.081, 9.931], [8.393, 4.398, 10.816], [10.349, 5.153, 10.771], [8.738, 1.606, 10.293], [2.288, 10.184, 10.597], [2.135, 3.935, 9.127], [5.996, 0.027, 12.386], [8.151, 9.13, 10.697], [2.922, 8.127, 10.243], [10.057, 8.519, 10.76], [7.211, 6.029, 11.101], [7.807, 0.129, 11.392], [4.56, 1.59, 12.066], [1.576, 1.131, 10.909], [11.15, 13.501, 12.815], [0.708, 6.801, 13.376], [1.878, 3.133, 11.122], [9.095, 6.723, 11.131], [1.291, 5.038, 11.492], [2.011, 6.946, 11.625], [7.923, 9.89, 13.331], [1.196, 8.912, 11.937], [3.323, -0.013, 12.578], [-1.074, 8.506, 12.811], [2.951, 2.534, 12.943], [6.344, 2.05, 10.948], [5.753, 2.412, 13.465], [7.975, 1.761, 12.973], [5.448, 10.09, 12.951], [4.747, 5.915, 14.92], [3.625, 5.77, 12.098], [3.28, 7.849, 13.083], [8.709, 9.291, 13.296], [7.191, 9.386, 13.736], [5.552, 8.614, 13.995], [5.508, 7.382, 11.357], [10.145, 4.813, 12.838], [10.074, -0.08, 11.587], [7.062, 2.087, 13.277], [7.186, 6.915, 13.052], [10.856, 3.432, 13.079], [5.925, 5.062, 12.435], [0.086, 7.562, 13.479], [0.142, 5.986, 13.39], [11.533, 13.077, 13.593]], "held_atoms": [0, 1, 2, 3, 4, 5, 6, 7, 8, 9, 10, 11, 12, 13, 14, 15, 16, 17, 18, 19, 20, 21, 22, 23, 24, 25, 26, 27, 28, 29, 30, 31, 32, 33, 34, 35, 36, 37, 38, 39, 40, 41, 42, 43, 44, 45, 46, 47, 48], "kicked_atoms": [63, 97, 102, 99, 107, 109], "direction_of_the_kick": [0, 0, 1], "moves_of_over_0.2_Å_by_the_end_of_the_trial_at_7.33_eV": {"Hf 63": [0.75, -0.26, 3.37], "O 69": [0.15, 0.06, -0.13], "O 75": [0.24, 0.23, -0.13], "O 76": [0.2, -0.04, 0.0], "Hf 78": [0.2, 0.08, 0.09], "O 83": [0.16, 0.03, -0.22], "O 85": [0.19, 0.02, 0.16], "Hf 87": [0.22, -0.12, -0.13], "O 88": [-0.09, -0.16, -0.1], "F 89": [0.54, -0.15, 0.14], "F 91": [0.38, 0.42, -0.28], "F 94": [0.05, 0.21, -0.09], "H 96": [0.21, 0.24, 0.2], "F 97": [1.38, -1.06, 2.44], "F 99": [2.15, -0.72, 1.86], "H 100": [0.09, 0.23, -0.06], "H 101": [0.22, -0.5, -0.8], "F 102": [-1.08, -1.27, 3.7], "F 103": [1.17, 0.37, 0.67], "F 105": [-0.13, 0.42, 0.12], "H 106": [0.11, 0.2, -0.09], "F 107": [0.33, 0.4, 3.85], "F 109": [0.88, -0.02, 0.19], "H 110": [0.27, 0.1, -0.2], "H 111": [0.08, 0.07, -0.18]}}, "run_times": ["r²SCAN relaxation in VASP (113 atoms): 659 s on 32 vCPUs (AMD EPYC).", "single point in VASP (r²SCAN), 10 runs (107 to 113 atoms): 111 to 931 s each on 32 vCPUs (AMD EPYC, Intel Xeon).", "single points of a free atom or molecule in VASP, in several spin states (r²SCAN), 7 runs (5 to 6 atoms): 174 to 392 s each on 16 vCPUs (AMD EPYC, Intel Xeon).", "a leg of a r²SCAN trajectory in VASP, 18 runs (113 atoms): 108 to 4,842 s each on 32 vCPUs (AMD EPYC, Intel Xeon).", "single points in VASP (r²SCAN, r²SCAN+rVV10, PBEsol, RPBE), 2 runs (107 to 113 atoms): 171 to 354 s each on 32 vCPUs (AMD EPYC).", "single points of a free atom or molecule in VASP, in several spin states (r²SCAN, r²SCAN+rVV10, PBEsol, RPBE) (6 atoms): 245 s on 16 vCPUs (Intel Xeon).", "r²SCAN single point in VASP, with Bader's charges by critic2 (113 atoms): 109 s on 32 vCPUs (AMD EPYC).", "single points in VASP (r²SCAN, HSE06), 2 runs (107 to 113 atoms): 781 to 2,112 s each on 32 vCPUs (AMD EPYC, Intel Xeon).", "single points of a free atom or molecule in VASP, in several spin states (r²SCAN, HSE06) (6 atoms): 276 s on 16 vCPUs (AMD EPYC)."]}